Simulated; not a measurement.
{"formula": "Ba2GaSbS5", "space_group": "Pnma", "property": "electronic permittivity and Born charges", "method": {"name": "HSE06 perturbation theory, with the ions held, on the structure from r²SCAN+rVV10", "program": "dft", "known_error": "In our tests of HSE06 on 19 crystals without moments, the electronic permittivity was typically 2% from the measured one, and at worst 35% too low."}, "notes": ["Those differ slightly, which adds to the error of any difference between the runs, and can by itself fail a check.", "The indices and the reflectance, at normal incidence, hold well below the gap and above the vibrations, and the polarisability is by Clausius and Mossotti's relation. A single permittivity is a mean over directions, and the single index and the reflectance follow from the mean electronic permittivity. The principal indices are listed lowest first, and the birefringence is their spread.", "Tensors have x along a and y in the plane of a and b, and a Born tensor is that of the atom at its site's listed position, with a row for each direction of the field. An element's sites are numbered in the structure's order.", "The structure's stability wasn't tested in HSE06.", "The values leave out spin–orbit coupling.", "The remaining notes are on the crystal's structure and ground state.", "The gap in r²SCAN+rVV10 is typically 20 to 30% too narrow, by our tests."], "values": {"electronic_permittivity": 5.41, "refractive_index": 2.33, "principal_refractive_indices": [2.295, 2.311, 2.373], "birefringence": 0.078, "reflectance_below_the_gap": 0.159, "electronic_polarisability_Å3_per_formula_unit": 34.3, "electronic_permittivity_tensor": [[5.27, 0, 0], [0, 5.63, 0], [0, 0, 5.34]], "born_charges_e": [{"site": "Ba", "mean": 2.66, "tensor": [[2.65, 0.46, -0.11], [0.17, 2.73, 0.27], [-0.14, 0.22, 2.61]]}, {"site": "Ga", "mean": 2.51, "tensor": [[2.66, 0, -0.23], [0, 1.64, 0], [-0.19, 0, 3.21]]}, {"site": "Sb", "mean": 3.29, "tensor": [[2.86, 0, 0.32], [0, 4.08, 0], [0.47, 0, 2.94]]}, {"site": "S1", "mean": -2.18, "tensor": [[-2.22, 0, 0.06], [0, -1.95, 0], [0.14, 0, -2.39]]}, {"site": "S2", "mean": -2.3, "tensor": [[-2.91, 0, 0], [0, -1.86, 0], [0.31, 0, -2.14]]}, {"site": "S3", "mean": -2.02, "tensor": [[-2.47, 0, -0.24], [0, -1.64, 0], [-0.64, 0, -1.97]]}, {"site": "S4", "mean": -2.31, "tensor": [[-1.62, -0.31, -0.27], [-0.05, -2.87, 0.12], [-0.34, -0.17, -2.43]]}]}, "structure": {"cell": {"a": 12.157, "b": 8.868, "c": 8.952}, "sites": [["Ba", "8d", 0.177, 0.0069, 0.1202], ["Ga", "4c", 0.4055, 0.25, 0.3286], ["Sb", "4c", 0.4772, 0.25, 0.9734], ["S", "4c", 0.008, 0.25, 0.967], ["S", "4c", 0.2254, 0.25, 0.3826], ["S", "4c", 0.2888, 0.25, 0.8808], ["S", "8d", 0.0543, 0.5509, 0.6727]], "relaxed_in": "r²SCAN+rVV10", "starting_structure": "a calculated one from the Materials Project"}, "ground_state": {"method": "r²SCAN+rVV10", "program": "dft", "energy_above_hull_meV_per_atom": 0, "magnetic_order": "none"}, "notes_on_the_results": {"notes": ["The field's first k-mesh was too coarse, so HSE06's response is from a finer one."]}, "run_times": {"this_property": ["HSE06 single point (36 atoms, 4 k-points): 23 s on 16 vCPUs (AMD EPYC).", "HSE06 DFPT permittivity and Born charges with their ground state (36 atoms, 4 k-points): 34 min on 32 vCPUs (AMD EPYC).", "r²SCAN DFPT permittivity and Born charges with their ground state (36 atoms, 4 k-points): 3.5 min on 16 vCPUs (AMD EPYC).", "r²SCAN DFPT permittivity and Born charges with their ground state (36 atoms, 3×3×3 k-mesh, further k-points of its own for the field's response): 91 s on 16 vCPUs (AMD EPYC).", "HSE06 DFPT permittivity and Born charges with their ground state (36 atoms, 24 k-points, further k-points of its own for the field's response): 7.5 min on 32 vCPUs (AMD EPYC).", "Together these used 23 vCPU-hours."]}}